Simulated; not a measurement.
{"formula": "CaFeCoSi2", "space_group": "I-4m2", "property": "electric field gradients and quadrupole couplings", "method": {"name": "r²SCAN", "program": "dft", "known_error": "In our tests on 74 crystals, none a known magnet or with a U, 83 quadrupole couplings lay typically 10% from the measured ones, but small ones can be far off, and in four salts with nearly degenerate d orbitals Fe's Mössbauer splittings were mostly 1.6 to 3 times too large."}, "notes": ["The gradients are for atoms at rest. Vzz is the tensor's principal value of largest size. A coupling is the size of eQVzz/h, for the isotope's tabulated quadrupole moment Q (Stone, IAEA, INDC(NDS)-0833, 2021).", "The remaining notes are on the crystal's structure and ground state.", "r²SCAN puts the magnetic metals Cr, Fe and Co too low in energy beside many of their compounds, so one that has been made can seem unstable, most of all where that element is among its competing phases.", "r²SCAN can give a metal moments that are too large, or that the real one lacks, and can choose the wrong order."], "caution": "Some of these results are doubtful; see the notes after them.", "structure": {"cell": {"a": 3.921, "c": 9.856}, "sites": [["Ca", "2a", 0, 0, 0], ["Fe", "2c", 0, 0.5, 0.25], ["Co", "2d", 0, 0.5, 0.75], ["Si", "4e", 0, 0, 0.3662]], "relaxed_in": "r²SCAN", "starting_structure": "a calculated one from the Alexandria database"}, "values": {"sites": {"Ca": {"Vzz_1e21_V_per_m2": -1.91, "asymmetry": 0.01, "isotope": "43Ca", "quadrupole_coupling_size_MHz": 1.88, "highest_NQR_line_MHz": 0.403}, "Fe": {"Vzz_1e21_V_per_m2": 1.25, "asymmetry": 0.51}, "Co": {"Vzz_1e21_V_per_m2": 0.78, "asymmetry": 0.24, "Vzz_axis": "at 22° to its shortest bond (to Si)", "isotope": "59Co", "quadrupole_coupling_size_MHz": 7.88, "highest_NQR_line_MHz": 1.68}, "Si": {"Vzz_1e21_V_per_m2": 3.28, "asymmetry": 0.45}}}, "ground_state": {"method": "r²SCAN", "program": "dft", "energy_above_hull_meV_per_atom": 54, "magnetic_order": "antiferromagnetic", "kind_of_order_is_decided_in_this_method": false}, "notes_on_the_results": {"notes": ["By Löwdin's projections, Co's d orbitals hold 8.02 electrons, and dxy + dx²−y² − (dxz + dyz)/2 − dz² is +0.07, with z along the axis of Vzz. These counts move charge from anions to cations, so they compare only between sites with like neighbours, and to about 0.03 electron. A positive imbalance makes Vzz more positive, but uneven p orbitals, which aren't counted, often outweigh it.", "At Ca, Fe and Si, a coarser mesh of k-points may change the gradient by up to a quarter, or by 0.04 × 10²¹ V/m² where it is small.", "The gradients are those of the magnetic state, whose order, uneven filling of the orbitals or slight distortion can give a site a gradient or an asymmetry that the structure's symmetry forbids. Where it makes a site's atoms differ, the largest is given. Vzz runs from +3.02 to +3.28 at Si. An NQR line leaves out the hyperfine field of that order, which would split it.", "The remaining notes are on the crystal's structure and ground state.", "The magnetic order is undecided, since the lowest states are too close to rank with confidence.", "In its magnetic order, a distortion strains the crystal by up to 0.3%, which is averaged out in the structure that is given."]}, "run_times": {"this_property": ["r²SCAN single point with electric field gradients, 2 runs (10 atoms, spin-polarised): 86 s (1,470 k-points) and 3.0 min (2,916 k-points) on 16 vCPUs (AMD EPYC).", "r²SCAN single point (10 atoms, 588 k-points, spin-polarised): 53 s on 16 vCPUs (AMD EPYC).", "Together these used 85 vCPU-minutes."]}}